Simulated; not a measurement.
{"formula": "RbUTiO5", "space_group": "C2/c", "property": "band gap", "method": {"name": "HSE06, without phonons or spin–orbit coupling", "program": "dft", "known_error": "We have no test on such magnets, and in our tests on four magnetic dioxides of actinides HSE06 missed the measured gap by 0.3 eV on average."}, "notes": ["Spin–orbit coupling, which is left out, splits a partly filled f shell, and may change this gap markedly.", "Coordinates of k are in the reciprocal axes of the conventional cell.", "The remaining notes are on the crystal's structure and ground state.", "The ground state's moments on uranium are the spins alone, without the orbital moments that spin–orbit coupling brings. The real moments on uranium, and their order, may be quite different, or they may vanish.", "r²SCAN+U can choose the wrong magnetic order, or give one to a crystal that really has none."], "values": {"band_gap_eV": 3.82, "gap_type": "direct", "valence_top_at": "Γ", "conduction_bottom_at": "Γ", "least_direct_gap_eV": 3.82, "band_gap_with_spin_orbit_eV": null, "sizes_of_the_largest_moments_within_atomic_spheres_μB": {"U": 0.88}}, "structure": {"cell": {"a": 7.541, "b": 9.97, "c": 8.034, "beta": 115.4}, "sites": [["Rb", "4e", 0, 0.3332, 0.25], ["U", "4a", 0, 0, 0], ["Ti", "4e", 0, 0.6904, 0.25], ["O", "4e", 0, 0.06, 0.25], ["O", "8f", 0.0834, 0.2014, 0.6117], ["O", "8f", 0.1979, 0.4213, 0.8946]], "relaxed_in": "r²SCAN+U (U = 1 eV on uranium and 1.4 eV on Ti)", "starting_structure": "a calculated one from the Alexandria database"}, "ground_state": {"method": "r²SCAN+U", "program": "dft", "energy_above_hull_meV_per_atom": 41, "band_gap_eV": 2.49, "band_gap_with_spin_orbit_eV": 2.17, "magnetic_order": "antiferromagnetic"}, "notes_on_the_results": {"notes": ["The valence bands are as high at the zone-boundary point k = (0.5, 0.5, 0), to within 0.01 eV.", "HSE06 with spin–orbit coupling isn't set up here for magnets. The change that the coupling makes in r²SCAN+U would leave a gap of 3.50 eV, but what it does to this partly filled shell there needn't hold in HSE06."]}, "run_times": {"this_property": ["HSE06 single point with band energies, 2 runs (16 atoms, 30 k-points, spin-polarised): 3.9 min (bands at 4 k-points) and 4.5 min (bands at 6 k-points) on 16 vCPUs (AMD EPYC).", "PBEsol+U single point, 2 runs (16 atoms, 12 k-points, spin-polarised): 15 to 18 s each on 4 vCPUs (Intel Xeon).", "PBEsol+U search for the lowest filling of the orbitals (16 atoms, 12 k-points, spin-polarised, light settings): 29 s on 4 vCPUs (Intel Xeon).", "Together these used 2.3 vCPU-hours."]}}